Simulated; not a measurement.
{"material": "amorphous Co₆₄B₂₆Ta₁₀", "nominal_atomic_percent": {"B": 26.0, "Co": 64.0, "Ta": 10.0}, "how_its_cells_were_made": "The learned potential PET-OMat-S 1.0 cooled 4 melts of about 100 atoms (starting temperature 3200 to 4000 K) at 88 to 110 K/ps, with its pressure corrected to DFT's, to 45% of their starting temperature, and then to 300 K in a few ps. VASP, in r²SCAN at one k-point, with collinear spin from a ferromagnetic start, then relaxed each glass's atoms and volume at 0 K. So fast a quench leaves more disorder than a real glass has, and the composition may really crystallise or unmix.", "cell": "Number 1 of 4. One cell's values scatter about the glass's.", "atoms_in_the_cell": {"B": 26, "Co": 64, "Ta": 10}, "structure": {"method": "A learned potential's quench, relaxed in r²SCAN by VASP.", "cubic_cell_side_angstrom": 10.016, "positions_angstrom": {"B": [[9.31, 8.08, 2.26], [0.23, 0.29, 4.18], [6.0, 8.21, 1.02], [2.23, 8.83, 5.97], [7.05, 0.77, 8.57], [8.58, 5.31, 3.29], [4.43, 2.87, 2.52], [5.3, 2.88, 4.21], [1.37, 0.04, 0.44], [2.3, 8.88, 9.46], [7.07, 2.68, 8.56], [1.71, 4.07, 7.61], [7.56, 9.91, 5.58], [1.45, 5.42, 1.79], [2.83, 1.44, 4.71], [9.08, 8.38, 8.87], [9.79, 1.1, 7.07], [5.34, 8.15, 6.01], [0.37, 8.62, 3.73], [5.12, 1.2, 1.68], [5.19, 4.38, 1.43], [9.66, 6.76, 9.47], [7.02, 4.87, 3.88], [4.85, 8.39, 7.7], [9.94, 6.41, 5.99], [3.08, 1.43, 7.39]], "Co": [[1.48, 0.65, 6.12], [4.66, 2.07, 6.0], [8.78, 3.59, 0.19], [2.75, 1.13, 9.49], [3.57, 7.25, 6.46], [6.38, 3.92, 5.61], [0.38, 9.89, 2.18], [8.37, 9.67, 7.48], [3.91, 9.86, 5.63], [4.71, 9.22, 2.27], [5.17, 4.71, 3.36], [2.31, 2.94, 6.09], [7.21, 1.99, 6.69], [2.69, 8.83, 1.35], [8.49, 3.43, 4.1], [6.83, 1.77, 0.32], [0.37, 1.69, 0.35], [1.53, 7.37, 4.96], [5.96, 9.16, 4.37], [6.71, 8.2, 8.7], [8.86, 1.89, 8.59], [3.83, 8.03, 4.1], [0.17, 5.08, 8.39], [0.63, 9.93, 8.5], [8.0, 5.67, 9.55], [8.63, 6.85, 7.53], [7.42, 7.89, 5.81], [8.41, 9.33, 3.78], [3.22, 5.81, 4.25], [0.93, 2.19, 4.08], [3.04, 4.29, 2.06], [8.08, 5.56, 5.52], [9.03, 1.21, 5.3], [8.01, 7.8, 0.69], [1.82, 6.5, 0.16], [9.56, 6.06, 1.58], [1.18, 2.22, 8.07], [0.38, 3.57, 2.03], [3.09, 9.45, 7.74], [5.99, 6.37, 0.34], [6.89, 9.91, 1.96], [8.52, 0.02, 0.07], [7.31, 4.73, 1.75], [2.18, 9.73, 3.87], [9.84, 8.85, 5.81], [5.97, 9.89, 6.94], [5.57, 6.38, 5.0], [6.17, 4.09, 9.57], [5.26, 1.88, 8.31], [3.58, 3.32, 8.16], [9.29, 7.03, 4.07], [4.09, 5.06, 9.89], [4.52, 1.11, 3.65], [1.47, 7.29, 2.62], [7.81, 4.31, 7.66], [3.89, 7.51, 9.21], [0.36, 8.32, 0.42], [4.36, 2.69, 0.47], [3.29, 3.29, 4.13], [6.8, 1.42, 4.45], [1.73, 5.39, 6.19], [6.4, 2.65, 2.43], [4.12, 4.63, 6.08], [2.89, 5.6, 8.14]], "Ta": [[4.98, 9.9, 9.74], [0.8, 4.91, 3.99], [4.01, 6.66, 1.86], [2.45, 1.58, 2.04], [6.98, 7.15, 2.94], [8.77, 1.62, 2.42], [5.79, 6.04, 7.64], [9.73, 3.45, 6.32], [1.22, 7.51, 7.76], [1.74, 3.81, 9.99]]}}, "density": {"method": "The volume that VASP's r²SCAN gave after the learned potential's quench.", "known_error": "Against 31 measured amorphous metals it was 3% high on average, and its root-mean-square error in a change was 9%.", "g_per_cm3": 9.69}}